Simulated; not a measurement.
{"formula": "LaAuBi", "space_group": "P6_3/mmc", "property": "relaxed structure and formation energy", "method": {"name": "r²SCAN+rVV10", "program": "our DFT code"}, "notes": ["A learned potential took the relaxation's first steps, and DFT finished it. No distortion of lower symmetry was looked for, except any that an order of spins or orbitals brings, so the crystal may be unstable against one.", "The values with spin–orbit coupling rest on a further run, with no atom moved. All the others leave it out. In our tests on six compounds, our DFT code and VASP differed by 0.01 eV per atom on average in the coupling's effect on the formation energy.", "The hull is built from a list of measured and predicted phases of these elements, in the same method. Most of those were relaxed by a learned potential and then loosely by DFT, which in a few left the potential's cell as it was.", "In our tests the cohesive energies of 22 transition metals missed by 0.4 eV per atom on average, and a compound carries its elements' errors in proportion.", "Without spin–orbit coupling, which lowers free atoms of Tl, Pb, Bi and Po, the cohesive energy is too high.", "The states at the Fermi level are averaged over about 0.1 eV.", "A label such as La1 counts that element's sites, in the structure's order.", "The formation energy is relative to double hcp La, fcc Au and rhombohedral Bi.", "Our list of phases has no other structure of this formula, so none was compared."], "values": {"formation_energy_eV_per_atom": -0.952, "energy_above_hull_meV_per_atom": 30, "cohesive_energy_eV_per_atom": 4.48, "band_gap_eV": 0.0, "states_at_fermi_level_per_eV_per_atom": 0.04, "unenhanced_sommerfeld_coefficient_mJ_per_K2_per_mol_of_atoms": 0.1, "density_g_per_cm3": 10.74, "volume_Å3_per_atom": 28.09, "magnetic_order": "none", "formation_energy_with_spin_orbit_eV_per_atom": -0.937, "band_gap_with_spin_orbit_eV": 0.0, "states_at_fermi_level_with_spin_orbit_per_eV_per_atom": 0.05, "dimensions_of_bonding": 3, "is_polar": false, "nearest_neighbours_Å": {"Au–Au": 2.88, "Au–Bi": 2.92, "La–Au": 3.1, "La–Bi": 3.33}, "neighbours": {"La1": "6 Bi at 3.33 Å [octahedron]", "La2": "6 Au at 3.10 Å and 6 Bi at 3.66 Å", "Au": "1 Au at 2.88 Å, 3 Bi at 2.92 Å and 3 La at 3.10 Å", "Bi": "3 Au at 2.92 Å and 6 La (3 at 3.33 and 3 at 3.66 Å)"}, "lowest_mixture_of_other_formulas": [{"formula": "La3Au3Bi4", "space_group": "I-43d", "share_of_atoms": 0.556, "formation_energy_eV_per_atom": -0.946, "structure_is_from": "the Materials Project"}, {"formula": "LaAu3", "space_group": "Cmcm", "share_of_atoms": 0.222, "formation_energy_eV_per_atom": -0.751, "structure_is_from": "our own calculations"}, {"formula": "LaBi", "space_group": "Fm-3m", "share_of_atoms": 0.222, "formation_energy_eV_per_atom": -1.305, "structure_is_from": "the Materials Project"}], "energy_above_that_mixture_meV_per_atom": 30}, "structure": {"cell": {"a": 4.763, "c": 17.158}, "sites": [["La", "2a", 0, 0, 0], ["La", "2b", 0, 0, 0.25], ["Au", "4f", "1/3", "2/3", 0.1662], ["Bi", "4f", "1/3", "2/3", 0.6091]], "relaxed_in": "r²SCAN+rVV10", "before_relaxation": {"source": "a guess, made by putting other elements into another crystal's structure, and relaxing or resizing it with learned potentials", "space_group": "P6_3/mmc", "cell": {"a": 4.797, "c": 17.16}, "sites": [["La", "2a", 0, 0, 0], ["La", "2b", 0, 0, 0.25], ["Au", "4f", "1/3", "2/3", 0.1664], ["Bi", "4f", "1/3", "2/3", 0.6099]]}}, "notes_on_the_results": {"notes": ["The relaxed crystal is itself among the listed phases, one built by analogy with a form of LaAuSb.", "No lower state came from starting with parallel spins.", "It has no gap, as the valence and conduction bands overlap, by at least 0.37 eV.", "With spin–orbit coupling it has no gap, as the valence and conduction bands overlap by at least 0.22 eV. Without it there is none, as they overlap by at least 0.37 eV. The two overlaps come from different k-points, so a change in them needn't all be the coupling's."], "on_the_method": {"known_error": "On compounds with a large volume per atom in our tests, it missed measured formation enthalpies by 0.06 eV per atom and volumes by 1.7% on average. Its competing phases and elements may have used any of our builds. Put on one zero, their energies agreed within 0.13 meV per atom in nine of ten, but about one magnetic run in fifty ended in another state."}}, "run_times": {"relaxation_and_ground_state": ["The learned potential PET-MAD, first guess at the structure, which DFT may not use (12 atoms): 15 s on 4 vCPUs (AMD EPYC).", "Our DFT code, r²SCAN+rVV10 single point, 4 runs (12 atoms): from 13 s (128 k-points, light settings) to 25 s (128 k-points, spin-polarised, light settings) on 4 vCPUs (AMD EPYC), summing to 80 s.", "Our DFT code, r²SCAN+rVV10 single point (12 atoms, 363 k-points): 10 s on 16 vCPUs (AMD EPYC).", "Our DFT code, r²SCAN+rVV10 relaxation (12 atoms, 192 k-points, 5 steps): 13 s on 16 vCPUs (AMD EPYC).", "Our DFT code, r²SCAN+rVV10 single point with band energies, 4 runs (12 atoms, 192 k-points): from 9 s (bands at 18 k-points) to 19 s (bands at 206 k-points) on 16 vCPUs (AMD EPYC), summing to 53 s.", "Our DFT code, r²SCAN+rVV10 single point with density of states (12 atoms, 72 k-points, 576-point k-mesh for the density of states): 10 s on 16 vCPUs (AMD EPYC).", "Our DFT code, r²SCAN+rVV10+SOC single point with density of states (12 atoms, 72 k-points, 576-point k-mesh for the density of states): 35 s on 16 vCPUs (AMD EPYC).", "Our DFT code, r²SCAN+rVV10+SOC single point with band energies (12 atoms, 72 k-points, bands at 10 k-points): 20 s on 16 vCPUs (AMD EPYC).", "Together these used 44 vCPU-minutes."]}}